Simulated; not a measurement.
{"formula": "CoPd2S2", "space_group": "Ibam", "property": "magnetocrystalline anisotropy and orbital moments", "method": {"name": "r²SCAN with spin–orbit coupling, in the projected form, by second variation, summed by tetrahedra", "program": "dft", "known_error": "On 20 ferromagnetic metals in our tests, given their measured structures and orders, it had the measured easy direction for 16 and the anisotropy constant within a factor of two for 10, but another order can reverse its sign. r²SCAN has no unique form for spins that can tilt. On 60 random magnets with small cells, in the DFT code but with smearing, older PAW data and coarser k-meshes, the spin–orbit part in its multicollinear form, which we trust less, differed from the projected form's by a median of 21%, and had the other sign for 6. In the projected form, second variation came within 10% of self-consistent runs for 56 of the 58 of those that had both."}, "notes": ["In the calculated order, spins are opposed in half of the Co–Co pairs at 2.46 Å. The real crystal's pattern can be another.", "The anisotropy is for 0 K, and includes the dipolar energy. We haven't tested the orbital moments against measurements."], "caution": "The crystal's structure or ground state is in some doubt; see the notes after the results.", "values": {"anisotropy_constant_MJ_per_m3": 0.42, "anisotropy_energy_meV_per_magnetic_atom": 0.19, "easy_axis": "[0.07 1 0.48]", "hard_axis": "[1 −0.01 −0.15]", "direction_is_clear_of_the_k_point_error": true, "orbital_moments_μB": {"spins along [0.07 1 0.48]": {"Co": 0.009, "Pd": -0.001}, "spins along [0.10 −0.12 1]": {"Co": 0.024, "Pd": 0.004}}}, "structure": {"cell": {"a": 5.784, "b": 10.068, "c": 4.913}, "sites": [["Co", "4a", 0, 0, 0.25], ["Pd", "8j", 0.1168, 0.3795, 0], ["S", "8j", 0.2089, 0.1359, 0]], "relaxed_in": "r²SCAN", "starting_structure": "a calculated one from the Alexandria database"}, "ground_state": {"method": "r²SCAN", "program": "dft", "energy_above_hull_meV_per_atom": 111, "magnetic_order": "antiferromagnetic", "kind_of_order_is_decided_in_this_method": false}, "notes_on_the_results": {"notes": ["Spin–orbit coupling is added to the collinear state by second variation. In r²SCAN the spin moments within atomic spheres are Co ±0.71 μB.", "The easiest direction is [0.07 1 0.48]. Spins along [0.10 −0.12 1] cost 0.189 meV per magnetic atom more, and along [1 −0.01 −0.15], the hardest, 0.225. The barrier between the first two is K = 0.42 MJ/m³, to within about 0.02 from the k-points and how they are summed. The order has less symmetry than the crystal, and this is for the domain whose spins are reversed by the shortest step along [1 1 −1] and kept by that along [111].", "In meV per magnetic atom, the energy along [0.10 −0.12 1] less that along [0.07 1 0.48] is made of +0.185 from spin–orbit coupling in second variation with smearing, +0.004 from removing the smearing and +0.000 from the dipolar fields between the atoms (without a sample's shape). Half the change in each element's spin–orbit energy is Co +0.001, Pd +0.194, S −0.020. That splits what two elements cause together equally between them, and would add up to the first part if second order were exact.", "Orbital moments are means over a site's atoms, projected on orthogonalised (Löwdin) atomic orbitals, in second variation, and positive where parallel to the atom's spin.", "The dipolar part is summed over the spin density of the run without spin–orbit coupling. It leaves out each atom's field on itself, taking an atom to be all the points that lie nearest to it.", "In its projected form, r²SCAN sees the spin density only along the direction that is being tested, so a tilt of the spins away from that direction has no exchange field.", "The finest k-mesh has 1,152 points. The directions' energies are summed on it by tetrahedra, which have no smearing but converge more slowly with the k-mesh. The density, the spin and orbital moments and the elements' shares have a Gaussian smearing of 0.1 eV. The PAW data and the cutoff, of 561 eV, are the defaults of the DFT code.", "The remaining notes are on the crystal's structure and ground state.", "The magnetic order is undecided, since the lowest states are too close to rank with confidence. DFT often gives a metal weak moments that the real one lacks, so this one's may not be real."]}, "run_times": {"this_property": ["r²SCAN single point (20 atoms, 144 k-points, spin-polarised): 56 s on 16 vCPUs (Intel Xeon).", "NumPy and SciPy, dipolar sum over the spin density: 8 s on 16 vCPUs (Intel Xeon).", "r²SCAN single point with force-theorem magnetic anisotropy, continued from the converged state (20 atoms, 144 k-points, 1,152-point k-mesh for the non-self-consistent bands, spin-polarised): 9.6 min on 16 vCPUs (Intel Xeon).", "Together these used 2.8 vCPU-hours."]}}